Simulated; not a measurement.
{"formula": "KAgNpTe3", "space_group": "Cmcm", "property": "band gap", "method": {"name": "HSE06, without phonons or spin–orbit coupling", "program": "dft", "known_error": "We have no test on such magnets, and in our tests on four magnetic dioxides of actinides HSE06 missed the measured gap by 0.3 eV on average."}, "notes": ["Whether the gap is direct is judged in the zone of the magnetic cell, which is twice as large as the crystal's primitive cell and folds its bands.", "Spin–orbit coupling, which is left out, splits a partly filled f shell, and may change this gap markedly.", "The remaining notes are on the crystal's structure and ground state.", "A partly filled 5f shell has several states in r²SCAN, and a calculation can end in one that is up to 0.1 eV per atom above the lowest, with another gap and another ranking of the magnetic orders.", "The ground state's moments on neptunium are the spins alone, without the orbital moments that spin–orbit coupling brings. The real moments on neptunium, and their order, may be quite different, or they may vanish.", "r²SCAN+rVV10 can choose the wrong magnetic order, or give one to a crystal that really has none."], "caution": "The crystal's structure or ground state is in some doubt; see the notes after the results.", "values": {"band_gap_eV": 1.26, "gap_type": "indirect", "least_direct_gap_eV": 1.39, "band_gap_with_spin_orbit_eV": null}, "structure": {"cell": {"a": 4.441, "b": 15.254, "c": 11.47}, "sites": [["K", "4c", 0, 0.2459, 0.25], ["Ag", "4c", 0, 0.537, 0.25], ["Np", "4a", 0, 0, 0], ["Te", "4c", 0, 0.9257, 0.25], ["Te", "8f", 0, 0.3647, 0.5479]], "relaxed_in": "r²SCAN+rVV10", "starting_structure": "a calculated one, made by putting other elements into a structure from the Materials Project or the Crystallography Open Database and relaxing it with the learned potential PET-OMat"}, "ground_state": {"method": "r²SCAN+rVV10", "program": "dft", "energy_above_hull_meV_per_atom": 9, "band_gap_eV": 0.74, "band_gap_with_spin_orbit_eV": 0.66, "magnetic_order": "antiferromagnetic"}, "notes_on_the_results": {"notes": ["HSE06 with spin–orbit coupling isn't set up here for magnets. The change that the coupling makes in r²SCAN+rVV10 would leave a gap of 1.17 eV, but what it does to this partly filled shell there needn't hold in HSE06.", "The remaining notes are on the crystal's structure and ground state.", "The ground state's band edges weren't searched for again with spin–orbit coupling, so its gap with that may be too wide."]}, "run_times": {"this_property": ["HSE06 single point with band energies, 2 runs (24 atoms, 12 k-points, bands at 8 k-points, spin-polarised): 36 to 56 min each on 32 vCPUs (Intel Xeon).", "PBEsol+U single point, with its SCF unconverged (24 atoms, 4 k-points, spin-polarised): 3.3 min on 4 vCPUs (Intel Xeon).", "PBEsol+U single point, 2 runs (24 atoms, 4 k-points, spin-polarised): 14 to 24 min each on 4 vCPUs (Intel Xeon).", "PBEsol+U search for the lowest filling of the orbitals (24 atoms, 4 k-points, spin-polarised, light settings): 23 min on 4 vCPUs (Intel Xeon).", "Together these used 54 vCPU-hours."]}}